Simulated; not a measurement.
{"formula": "RbSn2Br5", "space_group": "I4/mcm", "property": "relaxed structure and ground state", "method": {"name": "r²SCAN", "program": "ABINIT 10.8.3", "in_general": "The crystal is relaxed with density functional theory in ABINIT, a plane-wave PAW code, using r²SCAN, a meta-GGA functional, with spin. DFT starts from a learned potential's guess (PET-MAD or PET-OMat) where that lies near the starting structure, and from the starting structure too where the guess goes far. A few collinear magnetic orders are tried wherever a moment survives, and the relaxation keeps the starting symmetry unless such an order lowers it. All this is at 0 K, for perfectly ordered crystals, without zero-point energy, spin–orbit coupling, a Hubbard U or long-range dispersion forces. ABINIT's PAW files are the JTH set, which was made with PBE."}, "values": {"volume_Å3_per_atom": 33.85, "density_g_per_cm3": 4.43, "formation_energy_eV_per_atom": -1.157, "band_gap_eV": 2.64, "least_direct_gap_eV": 2.84, "magnetic_order": "none"}, "structure": {"cell": {"a": 8.492, "c": 15.022}, "sites": [["Rb", "4a", 0, 0, 0.25], ["Sn", "8h", 0.1833, 0.6833, 0], ["Br", "4c", 0, 0, 0], ["Br", "16l", 0.1616, 0.6616, 0.3669]], "relaxed_in": "r²SCAN", "starting_structure": "a calculated one from the Materials Project", "before_relaxation": {"space_group": "I4/mcm", "cell": {"a": 8.472, "c": 15.096}, "sites": [["Rb", "4a", 0, 0, 0.25], ["Sn", "8h", 0.1815, 0.6815, 0], ["Br", "4c", 0, 0, 0], ["Br", "16l", 0.1631, 0.6631, 0.3672]]}}, "notes_on_the_results": {"notes": ["Relaxed RbSn₂Br₅: space group I4/mcm, 16 atoms in the primitive cell, 33.85 Å³ per atom, 4.43 g/cm³", "Neighbours: Rb has 10 Br (8 at 3.64 and 2 at 3.76 Å). Sn has 4 Br (2 at 2.73 and 2 at 3.11 Å, the nearest two 94° apart) [SnBr₄, all to one side, with angles of 80, 94 and 150°; 4 more Br at 3.55 Å]. Br1 has 4 Sn at 3.11 Å and 2 Rb at 3.76 Å. Br2 has 1 Sn at 2.73 Å and 2 Rb at 3.64 Å.", "Formation energy: −1.157 eV per atom, from bcc Rb (space group Im-3m), grey Sn (space group Fd-3m) and solid Br₂ (space group Cmce).", "Magnetism: no moments survive from a start with parallel spins.", "Band gap (r²SCAN): 2.64 eV, indirect, from a point near k = (0.3, 0.3, 1) to the zone-boundary point k = (0, 0, 1). The least direct gap is 2.84 eV, at the zone-boundary point k = (0, 0, 1). Here k is in the reciprocal axes of the conventional cell."]}, "run_times": {"this_calculation": ["ABINIT, r²SCAN single point, 2 runs (16 atoms): 13 min (16 k-points, spin-polarised, light settings) and 21 min (36 k-points) on 16 vCPUs (Intel Xeon).", "The learned potential PET-OMat, finite-difference Hessian to precondition DFT's relaxation (16 atoms): 9 s on 4 vCPUs (Intel Xeon).", "ABINIT, r²SCAN relaxation (16 atoms, 16 k-points, 3 steps): 26 min on 16 vCPUs (Intel Xeon).", "ABINIT, r²SCAN single point with band energies (16 atoms, 16 k-points, bands at 64 k-points): 27 min on 16 vCPUs (Intel Xeon).", "Together these used 23 vCPU-hours."]}}